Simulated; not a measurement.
{"formula": "CuVO3", "space_group": "Im-3", "property": "lattice thermal conductivity", "of": {"temperature_K": 300}, "method": {"name": "harmonic phonons by finite displacements in r²SCAN", "program": "Our DFT code for the forces and phonopy 4.13 for the interpolation, with our own scripts for the force constants and sums", "known_error": "In our tests of r²SCAN, 11 of 136 crystals with a measured structure had an imaginary mode, and in 7 crystals whose lowest mode was at 20i to 73i cm⁻¹, VASP's lay within 9 cm⁻¹ of it."}, "notes": ["The electrons are smeared by 0.15 eV, which weakens any anomaly that comes from the Fermi surface.", "The k-points can move a metal's low modes far: in our tests a denser mesh raised one by half in one metal, and made a large imaginary one real in another.", "The spectrum is that of this magnetic state, and weak moments that the real metal lacks could hide an instability.", "The remaining notes are on the crystal's structure and ground state.", "A real form can lie above another if it is made at high pressure or temperature. DFT can also misrank two forms, as r²SCAN puts rutile above anatase, and hcp Co above bcc.", "r²SCAN binds monovalent Cu in oxides too weakly against divalent Cu and the metal, by about 0.1 eV for each Cu atom in our test against measurement. So it makes Cu₂O unstable against CuO and Cu, though the real one is stable.", "Without a U, r²SCAN can turn an insulating oxide or halide with moments into a metal.", "r²SCAN can give a metal moments that are too large, or that the real one lacks, and can choose the wrong order."], "caution": "Some of these results are doubtful; see the notes after them.", "structure": {"cell": {"a": 7.217}, "sites": [["Cu", "2a", 0, 0, 0], ["Cu", "6b", 0, 0.5, 0.5], ["V", "8c", 0.25, 0.25, 0.25], ["O", "24g", 0, 0.1847, 0.3023]], "relaxed_in": "r²SCAN", "starting_structure": "a calculated one from the Materials Project"}, "values": {"conductivity_W_per_m_K": null}, "ground_state": {"method": "r²SCAN", "program": "our DFT code", "energy_above_hull_meV_per_atom": 76, "magnetic_order": "ferrimagnetic"}, "notes_on_the_results": {"notes": ["No conductivity was calculated, since the Boltzmann equation needs every phonon to be real.", "The imaginary modes weren't calculated again with more k-points, although too few can make one where the bands are steep.", "There are imaginary modes at 3 of the 3 wavevectors that were calculated. The lowest calculated mode is 110i cm⁻¹ at Γ. It has 99% of its kinetic energy on V. V moves furthest. So in r²SCAN the crystal would distort at 0 K, but that functional can invent such a mode in a magnetic metal. In our test it gave a stable ferromagnet (hcp Co) a mode of about 250i cm⁻¹ in two codes, where PBEsol has a real one at 266 cm⁻¹.", "The remaining notes are on the crystal's structure and ground state.", "The crystal lies 76 meV per atom above another structure of this formula, one from the Materials Project in space group R-3."]}, "run_times": {"this_property": ["Our DFT code, r²SCAN single point (20 atoms, 6×6×6 k-mesh, spin-polarised): 37 s on 4 vCPUs (AMD EPYC).", "Our DFT code, r²SCAN single point, 28 runs (spin-polarised): from 62 s (20 atoms, 6×6×6 k-mesh) to 3.7 min (40 atoms, 108 k-points) on 16 vCPUs (AMD EPYC), summing to 71 min.", "phonopy, phonon spectrum and thermal properties from given force constants (20 atoms): 3 s on 4 vCPUs (AMD EPYC).", "phonopy, phonon density of states from given force constants (20 atoms): 2 s on 4 vCPUs (AMD EPYC).", "Together these used 19 vCPU-hours."]}}